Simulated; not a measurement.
{"formula": "CuCr4RhSe8", "space_group": "F-43m", "property": "orbital make-up of the electronic states", "method": {"name": "r²SCAN, with Löwdin's projections of the states", "program": "our DFT code", "known_error": "In our tests on 61 crystals, our DFT code and VASP agreed within 0.05 eV on a centre and 1 point on a share nine times in ten, but another choice of orbitals often changes a share by 10 to 60% of itself, and typically moves a centre by 0.1 eV, or by 0.3 for an early metal's d and 0.7 for a metal's p."}, "notes": ["Our DFT code projects the states on free atoms' orbitals, made orthogonal by Löwdin's method, and our own script averages over energy, so counts and shares are approximate.", "A shell's centre is the mean energy of the middle 80% of its filled states, over all its element's atoms, and its marks are the means around their 10% and 90% points. Its count includes its share of the bonds, so a formally empty shell has one too.", "Energies are from the Fermi level, and states are counted down to −12 eV, or −17 for Cr 3d and Se 4p. A shell may have gaps between its marks, so its centre is a mean and needn't be a level. Weight in a distant band can pull a mark far out, and the centre too.", "Densities of states are of both spins, and are converged to about 5%, except beside narrow peaks and in dips. Those at the Fermi level are averaged over about 0.1 eV, so beside a steep edge they take in its tail.", "The rest of the states lies in shells that aren't named, such as most elements' outer s, or in no orbital, as between the atoms. Most metals' empty p shells aren't projected on, so their neighbours' counts and shares take in part of that weight.", "These states are calculated without spin–orbit coupling, which would split Se 4p.", "The remaining notes are on the crystal's structure and ground state.", "Without a U, r²SCAN can turn an insulating sulfide or selenide with moments into a metal, as r²SCAN did GaV₄S₈ in our tests, though most such metals had no gap in HSE06 either.", "r²SCAN can give a metal moments that are too large, or that the real one lacks, and can choose the wrong order."], "caution": "The crystal's structure or ground state is in some doubt; see the notes after the results.", "values": {"filled_shells": {"Cu 3d": {"electrons_per_atom": 9.7, "centre_eV": -2.05, "lower_mark_eV": -3.6, "upper_mark_eV": -0.9}, "Cr 3d": {"electrons_per_atom": 4.8, "centre_eV": -2.19, "lower_mark_eV": -4.9, "upper_mark_eV": -0.9}, "Rh 4d": {"electrons_per_atom": 8.0, "centre_eV": -2.37, "lower_mark_eV": -4.6, "upper_mark_eV": -0.5}, "Se 4p": {"electrons_per_atom": 4.6, "centre_eV": -3.25, "lower_mark_eV": -5.2, "upper_mark_eV": -1.0}}, "states_at_the_fermi_level_per_eV_per_atom": 0.29, "mean_states_per_eV_per_atom_in_ranges_from_the_fermi_level": {"−1.5 to 0 eV": 0.94, "−0.3 to 0 eV": 0.42, "0 to 0.3 eV": 0.2, "0 to 1.5 eV": 0.21}, "shares_at_the_fermi_level_percent": {"Se 4p": 53, "Rh 4d": 26, "Cr 3d": 14, "Cu 3d": 3, "the rest": 5}, "states_at_the_fermi_level_per_eV_per_atom_of_its_element": {"Cu 3d": 0.12, "Cr 3d": 0.14, "Rh 4d": 1.03, "Se 4p": 0.26}}, "structure": {"cell": {"a": 10.428}, "sites": [["Cu", "4a", 0, 0, 0], ["Cr", "16e", 0.6271, 0.6271, 0.6271], ["Rh", "4c", 0.25, 0.25, 0.25], ["Se", "16e", 0.3842, 0.3842, 0.3842], ["Se", "16e", 0.8675, 0.8675, 0.8675]], "relaxed_in": "r²SCAN", "starting_structure": "a calculated one from the Open Quantum Materials Database"}, "ground_state": {"method": "r²SCAN", "program": "our DFT code", "energy_above_hull_meV_per_atom": 62, "magnetic_order": "ferrimagnetic", "kind_of_order_is_decided_in_this_method": null}, "notes_on_the_results": {"notes": ["Within 1.5 eV of the Fermi level the density of states, per eV and atom and averaged over about 0.1 eV, is highest (2.00) at −1.40 eV. It stays above half of that from −2.03 to −0.98 eV, which reaches beyond those 1.5 eV. Within 1.5 eV of the Fermi level it is lowest (0.061) at +1.20 eV.", "The remaining notes are on the crystal's structure and ground state.", "The ground state leaves out spin–orbit coupling, which is strong on Rh, and can change or remove the moments, and with them the order and any gap.", "An antiferromagnet with a longer period may be lower."]}, "run_times": {"this_property": ["Our DFT code, r²SCAN single point with density of states (14 atoms, 6×6×6 k-mesh, 11×11×11 k-mesh for the density of states, spin-polarised): 3.8 min on 4 vCPUs (Intel Xeon)."]}}